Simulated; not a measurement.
{"formula": "Rb2CuHgCl6", "space_group": "I4/mmm", "property": "electric field gradients and quadrupole couplings", "method": {"name": "r²SCAN+U+rVV10 (U = 3 eV on Cu)", "program": "dft", "known_error": "These runs use the DFT code's usual PAW data, as the ground state did."}, "notes": ["The gradients are for atoms at rest. Vzz is the tensor's principal value of largest size. A coupling is the size of eQVzz/h, for the isotope's tabulated quadrupole moment Q (Stone, IAEA, INDC(NDS)-0833, 2021). A site's number counts its element's sites in the structure's order.", "Spin–orbit coupling is left out, which can move the gradients at and beside Hg. In our tests it moved some heavy elements' by next to nothing, and Bi's in Bi₂Se₃ by over half.", "We haven't compared a gradient at Hg with measurement, so the known error doesn't cover it.", "The gradients are those of the magnetic state, whose order, uneven filling of the orbitals or slight distortion can give a site a gradient or an asymmetry that the structure's symmetry forbids. Where it makes a site's atoms differ, the largest is given. An NQR line leaves out the hyperfine field of that order, which would split it.", "The remaining notes are on the crystal's structure and ground state.", "In our tests on five chlorides and bromides, the gap in r²SCAN with a U was up to 1.5 eV too narrow.", "r²SCAN+U+rVV10 can choose the wrong magnetic order, or give one to a crystal that really has none."], "caution": "The crystal's structure or ground state is in some doubt; see the notes after the results.", "structure": {"cell": {"a": 7.206, "c": 10.306}, "sites": [["Rb", "4d", 0, 0.5, 0.25], ["Cu", "2a", 0, 0, 0], ["Hg", "2b", 0, 0, 0.5], ["Cl", "4e", 0, 0, 0.2685], ["Cl", "8h", 0.2243, 0.2243, 0]], "relaxed_in": "r²SCAN+U+rVV10 (U = 3 eV on Cu)", "starting_structure": "a calculated one, made by putting other elements into a structure from the Materials Project or the Crystallography Open Database and relaxing it with the learned potential PET-OMat"}, "values": {"sites": {"Rb": {"Vzz_1e21_V_per_m2": -0.3, "asymmetry": 0.0, "isotope": "87Rb", "quadrupole_coupling_size_MHz": 0.975, "highest_NQR_line_MHz": 0.488}, "Cu": {"Vzz_1e21_V_per_m2": -11.1, "asymmetry": 0.0, "isotope": "63Cu", "quadrupole_coupling_size_MHz": 59.0, "highest_NQR_line_MHz": 29.5}, "Hg": {"Vzz_1e21_V_per_m2": -38.0, "asymmetry": 0.0, "Vzz_axis": "along c (towards a neighbouring Cl)", "isotope": "201Hg", "quadrupole_coupling_size_MHz": 356, "highest_NQR_line_MHz": 178}, "Cl1": {"Vzz_1e21_V_per_m2": 20.2, "asymmetry": 0.0, "isotope": "35Cl", "quadrupole_coupling_size_MHz": 39.9, "highest_NQR_line_MHz": 19.9}, "Cl2": {"Vzz_1e21_V_per_m2": 15.8, "asymmetry": 0.13, "isotope": "35Cl", "quadrupole_coupling_size_MHz": 31.3, "highest_NQR_line_MHz": 15.7}}}, "ground_state": {"method": "r²SCAN+U+rVV10", "program": "dft", "energy_above_hull_meV_per_atom": 10, "magnetic_order": "antiferromagnetic"}, "notes_on_the_results": {"notes": ["The remaining notes are on the crystal's structure and ground state.", "The electrons with a U may settle in several states, and this is the lowest that a search found in this cell."]}, "run_times": {"this_property": ["r²SCAN+U+rVV10 single point with electric field gradients (20 atoms, 108 k-points, spin-polarised): 26 s on 16 vCPUs (Intel Xeon)."]}}